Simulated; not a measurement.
{"formula": "Ca2Rh3PdGe4", "space_group": "P-4m2", "property": "orbital make-up of the electronic states", "method": {"name": "r²SCAN, with Löwdin's projections of the states", "program": "our DFT code", "known_error": "In our tests on 61 crystals, our DFT code and VASP agreed within 0.05 eV on a centre and 1 point on a share nine times in ten, but another choice of orbitals often changes a share by 10 to 60% of itself, and typically moves a centre by 0.1 eV, or by 0.3 for an early metal's d and 0.7 for a metal's p."}, "notes": ["Our DFT code projects the states on free atoms' orbitals, made orthogonal by Löwdin's method, and our own script averages over energy, so counts and shares are approximate.", "A shell's centre is the mean energy of the middle 80% of its filled states, over all its element's atoms, and its marks are the means around their 10% and 90% points. Its count includes its share of the bonds, so a formally empty shell has one too.", "Energies are from the Fermi level, and states are counted down to −12 eV, or −17 for Ge 4s and Ge 4p. A shell may have gaps between its marks, so its centre is a mean and needn't be a level. Weight in a distant band can pull a mark far out, and the centre too.", "Densities of states are of both spins, and are converged to about 5%, except beside narrow peaks and in dips. Those at the Fermi level are averaged over about 0.1 eV, so beside a steep edge they take in its tail.", "The rest of the states lies in shells that aren't named, such as most elements' outer s, or in no orbital, as between the atoms. Most metals' empty p shells aren't projected on, so their neighbours' counts and shares take in part of that weight.", "The empty d shell of Ca is projected on for the shares, and not for the counts.", "The d shell of Ca is wide enough to take in part of the neighbours' states, so its weight at the Fermi level can be too high."], "values": {"filled_shells": {"Rh 4d": {"electrons_per_atom": 8.5, "centre_eV": -2.88, "lower_mark_eV": -4.9, "upper_mark_eV": -1.3}, "Pd 4d": {"electrons_per_atom": 9.3, "centre_eV": -3.94, "lower_mark_eV": -5.3, "upper_mark_eV": -2.3}, "Ge 4s": {"electrons_per_atom": 1.5, "centre_eV": -9.22, "lower_mark_eV": -10.7, "upper_mark_eV": -4.0}, "Ge 4p": {"electrons_per_atom": 2.9, "centre_eV": -3.56, "lower_mark_eV": -5.9, "upper_mark_eV": -0.6}}, "states_at_the_fermi_level_per_eV_per_atom": 0.62, "mean_states_per_eV_per_atom_in_ranges_from_the_fermi_level": {"−1.5 to 0 eV": 0.45, "−0.3 to 0 eV": 0.5, "0 to 0.3 eV": 0.59, "0 to 1.5 eV": 0.47}, "shares_at_the_fermi_level_percent": {"Ge 4p": 35, "Rh 4d": 34, "Ca 3d": 14, "Pd 4d": 7, "Ge 4s": 4, "the rest": 7}, "states_at_the_fermi_level_per_eV_per_atom_of_its_element": {"Ca 3d": 0.44, "Rh 4d": 0.7, "Pd 4d": 0.41, "Ge 4s": 0.056, "Ge 4p": 0.55}}, "structure": {"cell": {"a": 4.212, "c": 10.147}, "sites": [["Ca", "2g", 0, 0.5, 0.2552], ["Rh", "1a", 0, 0, 0], ["Rh", "2g", 0, 0.5, 0.6278], ["Pd", "1b", 0.5, 0.5, 0], ["Ge", "1c", 0.5, 0.5, 0.5], ["Ge", "1d", 0, 0, 0.5], ["Ge", "2g", 0, 0.5, 0.8675]], "relaxed_in": "r²SCAN", "starting_structure": "a calculated one from the Alexandria database"}, "ground_state": {"method": "r²SCAN", "program": "our DFT code", "energy_above_hull_meV_per_atom": 85, "magnetic_order": "none"}, "notes_on_the_results": {"notes": ["Within 1.5 eV of the Fermi level the density of states, per eV and atom and averaged over about 0.1 eV, is highest (0.62) at the Fermi level. Within 1.5 eV of the Fermi level it is lowest (0.33) at +1.40 eV."]}, "run_times": {"this_property": ["Our DFT code, r²SCAN single point with density of states, 2 runs (10 atoms, 324 k-points, 1,792-point k-mesh for the density of states): 28 to 31 s each on 16 vCPUs (AMD EPYC).", "Of these, the runs added for the analysis of the shells (methods run: r²SCAN) used 7.5 vCPU-minutes.", "Of these, the runs added for the analysis of the Fermi level (methods run: r²SCAN) used 8.3 vCPU-minutes.", "A calculation may also rest on runs that weren't added for it."]}}